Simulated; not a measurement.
{"formula": "MgCdP2O7", "space_group": "C2", "property": "orbital make-up of the electronic states", "method": {"name": "r²SCAN, with Löwdin's projections of the states", "program": "our DFT code", "known_error": "In our tests on 61 crystals, our DFT code and VASP agreed within 0.05 eV on a centre and 1 point on a share nine times in ten, but another choice of orbitals often changes a share by 10 to 60% of itself, and typically moves a centre by 0.1 eV, or by 0.3 for an early metal's d and 0.7 for a metal's p."}, "notes": ["Our DFT code projects the states on free atoms' orbitals, made orthogonal by Löwdin's method, and our own script averages over energy, so counts and shares are approximate.", "A shell's centre is the mean energy of the middle 80% of its filled states, over all its element's atoms, and its marks are the means around their 10% and 90% points. Its count includes its share of the bonds, so a formally empty shell has one too.", "What a shell has below the lowest energy that is counted, as in the 2s bands of N, O and F, is left out, so its count can be short.", "In our tests against measurement (in arXiv:1505.05245 and arXiv:2007.11150), r²SCAN put the d states of Zn and Cd 1.6 to 3.2 eV too high.", "Energies are from the valence-band top, and states are counted down to −12 eV, or −17 for Cd 4d. A shell may have gaps between its marks, so its centre is a mean and needn't be a level. Weight in a distant band can pull a mark far out, and the centre too.", "The shares of the highest filled and the lowest empty state are means over any states that are degenerate with them. Those within 0.3 eV can differ, since a flatter band nearby can outweigh that state.", "The remaining notes are on the crystal's structure and ground state.", "The gap in r²SCAN is typically 20 to 30% too narrow, by our tests."], "caution": "Some of these results are doubtful; see the notes after them.", "values": {"filled_shells": {"Cd 4d": {"electrons_per_atom": 9.9, "centre_eV": -6.05, "lower_mark_eV": -7.0, "upper_mark_eV": -4.0}, "P 3p": {"electrons_per_atom": 1.1, "centre_eV": -5.41, "lower_mark_eV": -9.3, "upper_mark_eV": -2.5}, "O 2p": {"electrons_per_atom": 5.1, "centre_eV": -2.96, "lower_mark_eV": -6.8, "upper_mark_eV": -0.5}}, "shares_within_0.3_eV_of_the_valence_band_top_percent": {"O 2p": 95, "Cd 4d": 4, "the rest": 1}, "shares_within_0.3_eV_of_the_conduction_band_bottom_percent": {"O 2p": 7, "the rest": 93}, "shares_of_the_highest_filled_state_percent": {"O 2p": 94, "Cd 4d": 5, "the rest": 1}, "shares_of_the_lowest_empty_state_percent": {"O 2p": 5, "the rest": 95}}, "structure": {"cell": {"a": 6.637, "b": 8.513, "c": 4.538, "beta": 101.86}, "sites": [["Mg", "2a", 0, 0, 0], ["Cd", "2a", 0, 0.615, 0], ["P", "4c", 0.2127, 0.3222, 0.4118], ["O", "2b", 0, 0.3747, 0.5], ["O", "4c", 0.1327, 0.8173, 0.2908], ["O", "4c", 0.1886, 0.1672, 0.2457], ["O", "4c", 0.2464, 0.9594, 0.7858]], "relaxed_in": "r²SCAN", "starting_structure": "a guess, made by putting other elements into another crystal's structure, and relaxing or resizing it with learned potentials"}, "ground_state": {"method": "r²SCAN", "program": "our DFT code", "energy_above_hull_meV_per_atom": 0, "magnetic_order": "none"}, "notes_on_the_results": {"notes": ["The rest of the states lies in shells that aren't named, such as most elements' outer s, or in no orbital, as between the atoms. At the conduction-band bottom it is so large that the named shells are a poor description. Most metals' empty p shells aren't projected on, so their neighbours' counts and shares take in part of that weight."]}, "run_times": {"this_property": ["Our DFT code, r²SCAN single point with density of states (11 atoms, 150 k-points, 1,573-point k-mesh for the density of states): 36 s on 16 vCPUs (Intel Xeon)."]}}